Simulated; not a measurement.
{"formula": "K3Tl3CdF8", "space_group": "R-3m", "property": "Bader charges", "method": {"name": "r²SCAN, with Bader's analysis of the density", "program": "our DFT code", "known_error": "In our tests on over 100 crystals, our DFT code's and VASP's mean charges of an element differed by 0.01 e in the median, and by about 0.3 e at most, in perchlorates, where our DFT code's match a calculation with all the electrons."}, "notes": ["A Bader charge is not an oxidation state: in a salt it's usually smaller, and in an alloy it also counts how the atoms share the space.", "Our own script averages the atoms' charges, and gives any maximum of the density on a bond between two like atoms of a non-metal or metalloid to those atoms.", "The values leave out spin–orbit coupling.", "The remaining notes are on the crystal's structure and ground state.", "Without spin–orbit coupling, the gap in r²SCAN of a halide of Tl or Pb is typically about 10% too narrow.", "With spin–orbit coupling a gap in r²SCAN is usually too narrow, so it needn't be nearer the real one than the gap without."], "structure": {"cell": {"a": 7.546, "c": 18.98}, "sites": [["K", "9d", 0.5, 0, 0.5], ["Tl", "9e", 0.5, 0, 0], ["Cd", "3b", 0, 0, 0.5], ["F", "6c", 0, 0, 0.2439], ["F", "18h", 0.1423, 0.8577, 0.567]], "relaxed_in": "r²SCAN", "starting_structure": "a calculated one from the Alexandria database"}, "values": {"mean_charges_e": {"K": 0.88, "Tl": 0.84, "Cd": 1.45, "F": -0.83}, "mean_basin_volumes_Å3": {"K": 19.4, "Tl": 29.3, "Cd": 14.4, "F": 16.3}}, "ground_state": {"method": "r²SCAN", "program": "our DFT code", "energy_above_hull_meV_per_atom": 32, "magnetic_order": "none"}, "notes_on_the_results": {"notes": ["The basins leave out 7% of the cell, where the density is under 0.001 electrons per bohr³."]}, "run_times": {"this_property": ["Our DFT code, r²SCAN single point with Bader charges (15 atoms, 5×5×5 k-mesh): 19 s on 4 vCPUs (Intel Xeon)."]}}